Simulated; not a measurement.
{"material": "amorphous Hf₇₄Si₂₆ oxide", "family": "optical oxide films and glasses", "design": {"base": "Hf", "second": "Si", "second_percent": 26, "third": null, "third_percent": 0, "fourth": null, "fourth_percent": 0}, "nominal_atomic_percent": {"Hf": 24.67, "O": 66.67, "Si": 8.67}, "method": "One cell of this glass, which learned potentials quenched from the melt and DFT then relaxed. One cell's values scatter about the glass's. Springs kept the hot anions from pairing. So fast a quench leaves more disorder than a real glass has, and the composition may really crystallise or unmix. VASP then calculated the cells in r²SCAN+rVV10 at one k-point, without spin. A cell counts as relaxed if no force is over 0.15 eV/Å. A learned potential proposes how the ions follow a strain or a field, and directions in which it slides are pinned. That can leave one cell's modulus a fifth too high. The moduli are Voigt's averages, an upper bound. Neighbours are counted within 1.32 times the cation's usual distance to its three nearest anions, and their means are over the cations. The mean bond length averages each kind of bond's median. The formation energy is from the elements' crystals and molecules, whose runs had their own cutoff and k-meshes, with no correction. The electrons' responses are plain r²SCAN's. The spectrum is of independent electrons on a finer mesh, with the empty bands raised by HSE06's shift. Tauc's line is fitted where α is 30,000 to 200,000 per cm, and no gap is given where it ends well below the cells' lowest transitions. The index is at 633 nm, from ε∞ in a finite field, with that spectrum's dispersion.", "check_against_measurements": {"summary": "Against measurements on dense films and bulk glasses of oxides and oxynitrides, this method's mean error, and its root-mean-square error in a change, were: density 1% low and 5% (45 cases); Young's modulus 18% low and 21% (29 cases); index 1% high and 3% (34 cases); dielectric constant κ 3% low and 37% (76 cases); Tauc gap 13% low and 23% (31 cases, and 1 with no value). Over amorphous materials of all sorts, they were 1% high and 2% for 50 bond lengths, and 1% high and 13% for 53 coordination numbers. No formation energy or thermal conductivity was compared.", "properties": {"density": {"bar": "met", "least_change_taken_as_resolved": "12%"}, "Young's modulus": {"bar": "missed, with an error in a change of 21% (23% among films), against a bar of 11% and 64% for predicting no change", "least_change_taken_as_resolved": "26%"}, "refractive index": {"bar": "missed, with an error in a change of 4.1% among films, against a bar of 3.5% and 19% for predicting no change", "least_change_taken_as_resolved": "7%"}, "dielectric constant κ": {"bar": "missed, with an error in a change of 37% (45% among films), against a bar of 15% and 90% for predicting no change", "least_change_taken_as_resolved": "57%"}, "Tauc gap": {"bar": "missed, with an error in a change of 23%, against a bar of 9% and 39% for predicting no change", "least_change_taken_as_resolved": "26%"}, "mean bond length": {"bar": "missed, with an error in a change of 2.7% among films, against a bar of 2% and 22% for predicting no change", "least_change_taken_as_resolved": "4%"}, "mean coordination number": {"bar": "missed, with an error in a change of 13% (15% among films), against a bar of 10% and 69% for predicting no change", "least_change_taken_as_resolved": "17%"}}}, "atoms_in_the_cell": {"Hf": 25, "O": 68, "Si": 9}, "density_g_per_cm3": 7.134, "youngs_modulus_gpa": 121.552, "mean_coordination": 5.618, "mean_bond_length_angstrom": 2.0, "formation_energy_ev_per_atom": -3.498, "static_dielectric_constant": 12.044, "refractive_index": 1.892, "tauc_gap_ev": 5.743, "bulk_modulus_gpa": 96.767, "shear_modulus_gpa": 47.089, "electronic_dielectric_constant": 3.491, "hse06_gap_between_levels_at_gamma_ev": 5.342, "failures": [], "structure_from_the_learned_potential": {"cubic_cell_side_angstrom": 11.076, "positions_angstrom": {"Hf": [[10.794, 5.539, 4.038], [9.984, 6.369, 9.026], [9.75, 3.697, 0.98], [0.082, 6.839, 0.964], [3.32, 0.315, 3.681], [0.423, 7.55, 6.29], [2.694, 9.499, 1.117], [10.214, 9.618, 0.331], [6.665, 6.068, 9.547], [7.098, 1.021, 10.776], [3.552, 9.854, 7.039], [6.375, 1.143, 7.519], [8.985, 0.879, 2.281], [10.972, 9.435, 3.501], [5.961, 9.709, 4.93], [5.344, 4.983, 6.0], [1.422, 4.213, 10.428], [6.918, 8.03, 7.268], [4.323, 3.353, 0.818], [8.196, 3.243, 5.427], [2.992, 7.605, 4.348], [9.255, 10.798, 5.897], [6.007, 2.219, 3.307], [1.176, 1.631, 1.461], [0.253, 4.1, 6.822]], "O": [[1.371, 10.711, 7.604], [6.989, 3.453, 7.229], [4.194, 6.169, 4.92], [5.398, 0.488, 4.176], [5.139, 11.043, 6.565], [4.864, 2.104, 8.268], [10.099, 3.927, 4.997], [6.52, 10.828, 9.072], [10.517, 5.281, 10.801], [6.164, 6.15, 7.45], [2.23, 0.226, 0.561], [5.903, 10.023, 0.192], [2.954, 7.246, 2.349], [3.787, 8.048, 0.137], [6.727, 6.367, 2.993], [5.872, 3.232, 4.989], [6.967, 6.008, 0.392], [6.975, 7.718, 5.181], [0.121, 5.169, 2.176], [8.596, 10.765, 0.504], [10.825, 10.907, 1.859], [8.54, 4.819, 2.088], [10.417, 2.354, 2.293], [10.232, 6.141, 7.029], [11.065, 0.577, 5.467], [7.434, 5.174, 5.214], [10.148, 8.284, 2.116], [9.473, 3.318, 7.361], [7.503, 9.816, 6.377], [4.04, 9.897, 9.019], [0.103, 10.417, 9.928], [6.491, 9.329, 2.97], [4.206, 2.107, 2.476], [8.248, 7.234, 8.618], [7.817, 2.018, 9.09], [5.536, 4.444, 9.504], [6.74, 0.639, 1.899], [1.899, 6.099, 0.173], [0.689, 4.857, 8.624], [4.295, 10.399, 2.086], [6.074, 3.922, 1.982], [1.924, 9.775, 3.113], [4.001, 9.343, 4.589], [1.805, 1.459, 3.295], [5.098, 8.605, 6.744], [8.379, 4.767, 9.252], [4.287, 5.401, 0.825], [8.366, 2.312, 0.671], [0.832, 7.48, 4.126], [1.037, 8.591, 0.62], [8.065, 2.228, 3.649], [9.229, 6.7, 4.164], [5.442, 1.988, 10.986], [0.162, 8.324, 8.206], [6.045, 8.155, 9.308], [9.805, 10.545, 7.778], [2.688, 0.336, 5.702], [3.214, 3.543, 9.778], [10.424, 9.029, 5.489], [7.973, 1.316, 6.159], [2.301, 3.3, 1.052], [2.324, 8.248, 6.305], [9.174, 10.603, 3.81], [0.158, 2.745, 10.896], [9.95, 7.712, 10.613], [1.111, 5.486, 5.569], [4.006, 4.346, 7.296], [1.262, 2.371, 6.885]], "Si": [[8.184, 3.42, 8.352], [5.492, 9.634, 9.691], [3.339, 6.666, 0.855], [4.412, 3.594, 8.666], [0.082, 9.979, 8.403], [7.639, 6.528, 4.321], [7.013, 5.275, 1.825], [5.891, 10.28, 1.843], [1.277, 0.842, 6.376]]}}, "structure_relaxed_by_dft": {"cubic_cell_side_angstrom": 11.054, "positions_angstrom": {"Hf": [[10.787, 5.504, 4.004], [9.982, 6.361, 8.996], [9.72, 3.69, 0.948], [0.072, 6.829, 0.958], [3.325, 0.333, 3.683], [0.414, 7.51, 6.253], [2.685, 9.493, 1.124], [10.177, 9.596, 0.341], [6.647, 6.043, 9.527], [7.074, 1.004, 10.753], [3.537, 9.821, 7.015], [6.366, 1.121, 7.492], [8.962, 0.887, 2.281], [10.94, 9.41, 3.489], [5.952, 9.687, 4.93], [5.337, 4.981, 5.986], [1.418, 4.214, 10.408], [6.907, 8.018, 7.272], [4.309, 3.347, 0.81], [8.181, 3.244, 5.419], [2.983, 7.61, 4.33], [9.235, 10.774, 5.888], [6.003, 2.221, 3.292], [1.167, 1.65, 1.478], [0.246, 4.093, 6.802]], "O": [[1.37, 10.676, 7.589], [6.964, 3.452, 7.214], [4.197, 6.183, 4.898], [5.414, 0.493, 4.17], [5.119, 11.012, 6.538], [4.853, 2.074, 8.252], [10.086, 3.913, 4.984], [6.491, 10.789, 9.053], [10.497, 5.269, 10.768], [6.151, 6.137, 7.437], [2.232, 0.252, 0.586], [5.89, 9.997, 0.198], [2.968, 7.273, 2.32], [3.776, 8.063, 0.1], [6.714, 6.352, 3.005], [5.88, 3.244, 4.97], [6.959, 6.005, 0.397], [7.0, 7.725, 5.188], [0.14, 5.14, 2.142], [8.568, 10.749, 0.504], [10.797, 10.892, 1.868], [8.543, 4.82, 2.09], [10.384, 2.361, 2.28], [10.194, 6.102, 6.998], [11.039, 0.58, 5.465], [7.439, 5.179, 5.226], [10.096, 8.268, 2.097], [9.452, 3.305, 7.351], [7.48, 9.816, 6.392], [4.016, 9.872, 8.996], [0.128, 10.37, 9.92], [6.488, 9.294, 2.969], [4.19, 2.101, 2.473], [8.234, 7.204, 8.603], [7.789, 1.994, 9.066], [5.523, 4.414, 9.492], [6.724, 0.635, 1.897], [1.891, 6.112, 0.161], [0.688, 4.864, 8.6], [4.288, 10.371, 2.096], [6.067, 3.917, 1.968], [1.919, 9.756, 3.131], [3.993, 9.341, 4.59], [1.794, 1.465, 3.311], [5.089, 8.58, 6.726], [8.36, 4.741, 9.254], [4.277, 5.402, 0.797], [8.33, 2.312, 0.667], [0.822, 7.453, 4.089], [1.022, 8.587, 0.657], [8.054, 2.229, 3.638], [9.236, 6.688, 4.149], [5.414, 1.965, 10.973], [0.166, 8.28, 8.177], [6.035, 8.127, 9.298], [9.783, 10.496, 7.77], [2.687, 0.343, 5.695], [3.202, 3.525, 9.761], [10.402, 9.01, 5.472], [7.963, 1.316, 6.145], [2.287, 3.322, 1.068], [2.308, 8.227, 6.268], [9.141, 10.578, 3.807], [0.161, 2.737, 10.87], [9.945, 7.708, 10.573], [1.11, 5.478, 5.552], [4.0, 4.329, 7.276], [1.259, 2.365, 6.899]], "Si": [[8.158, 3.403, 8.34], [5.462, 9.601, 9.68], [3.336, 6.675, 0.827], [4.402, 3.565, 8.645], [0.09, 9.936, 8.393], [7.643, 6.527, 4.323], [7.006, 5.272, 1.829], [5.883, 10.25, 1.849], [1.277, 0.84, 6.376]]}}, "run_times": ["melt and quench on the learned potential PET-MAD-S 1.6, 6 runs (99 to 102 atoms): 3,770 to 7,107 s each on 4 vCPUs (AMD EPYC, Intel Xeon).", "r²SCAN+rVV10 relaxation in VASP, 6 runs (99 to 102 atoms): 357 to 834 s each on 16 vCPUs (AMD EPYC, Intel Xeon).", "r²SCAN response to a field in VASP, 4 runs (99 to 102 atoms): 1,188 to 1,568 s each on 16 vCPUs (AMD EPYC, Intel Xeon).", "r²SCAN+rVV10 force constants in VASP, 4 runs (99 to 102 atoms): 499 to 598 s each on 16 vCPUs (AMD EPYC, Intel Xeon).", "r²SCAN+rVV10 elastic constants in VASP, 6 runs (99 to 102 atoms): 722 to 1,341 s each on 16 vCPUs (AMD EPYC, Intel Xeon).", "HSE06 levels in VASP, 4 runs (99 to 102 atoms): 224 to 333 s each on 16 vCPUs (AMD EPYC, Intel Xeon).", "r²SCAN optical spectrum in VASP, 4 runs (99 to 102 atoms): 424 to 1,072 s each on 16 vCPUs (AMD EPYC, Intel Xeon)."]}